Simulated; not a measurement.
{"formula": "Ho2Zn17", "space_group": "R-3m", "property": "surface energy and work function", "of": {"face": "(0 1 -1 2)", "terminations": ["3 Zn, with 3 Zn at 0.95 Å and 3 Zn at 1.47 Å beneath it as cut", "3 Zn, with 3 Zn at 0.51 Å and Ho at 0.68 Å beneath it as cut"]}, "method": {"name": "r²SCAN on a slab", "program": "our DFT code", "known_error": "In our r²SCAN tests, work functions were 0.2 eV too low on average and up to 0.7 (37 faces of 16 crystals), and five elements' mean surface energies within 21% of measurement; compounds' are untested."}, "notes": ["The surface stress is rough: in our test on one face of a metal, it went from 0.8 to 1.9 N/m with the mesh and the thickness.", "The cut breaks 44.1 Zn–Zn (2.51 to 2.92 Å) and 15.3 Ho–Zn (3.12 to 3.39 Å) bonds per nm², for the two new faces together.", "The slab's two sides differ, so its energy and stress are their means, and any pair of numbers is in the order of the terminations.", "The slab is bare and stoichiometric. A learned potential (PET-OMat) chose its cut and starting positions, from which r²SCAN relaxed it, with its middle held. A reconstruction may have been missed, and no other thickness was tried.", "The remaining notes are on the crystal's structure and ground state.", "Ho is calculated as trivalent, with its 4f electrons held in the core, so their moment and levels are left out. Its PAW file is pslibrary's, regenerated with an added f projector that was set by agreement with VASP."], "values": {"mean_surface_energy_J_per_m2": 1.3, "work_function_eV": [4.17, 4.2], "mean_tensile_surface_stress_averaged_over_directions_N_per_m": 0.9, "outer_atoms_move_out_from_slab_middle_A": [{"Zn": {"least": -0.29, "greatest": -0.07}}, {"Zn": -0.18}]}, "structure": {"cell": {"a": 8.827, "c": 12.944}, "sites": [["Ho", "6c", 0, 0, 0.335], ["Zn", "6c", 0, 0, 0.0994], ["Zn", "9d", 0.5, 0, 0.5], ["Zn", "18f", 0.2967, 0, 0], ["Zn", "18h", 0.1622, 0.8378, 0.4862]], "relaxed_in": "r²SCAN", "starting_structure": "a measured one from the Crystallography Open Database", "slab": {"atoms": 57, "thickness_A": 14.8, "surface_cell": {"a": 6.68, "b": 8.83, "gamma": 90.0}}}, "ground_state": {"method": "r²SCAN", "program": "our DFT code", "energy_above_hull_meV_per_atom": 0, "magnetic_order_without_4f_moments": "none"}, "notes_on_the_results": {"notes": ["Relaxing forms new Zn–Zn bonds of 2.66 Å in place of severed ones.", "Another cut of this face gives 1.39 J/m²."]}, "run_times": {"this_property": ["The learned potential PET-OMat, first guess at the structure, which DFT may not use (19 atoms): 12 s on 4 vCPUs (AMD EPYC).", "The learned potential PET-OMat, screening and relaxations of candidate slabs, 3 runs (at most 112 atoms): from 38 s (1 face) to 5.3 min (12 faces) on 16 vCPUs, summing to 8.1 min.", "Our DFT code, r²SCAN relaxation in a fixed cell, 7 runs (cell with vacuum): from 1.8 min (38 atoms, 36 k-points, 5 steps) to 4.4 min (57 atoms, 30 k-points, 5 steps) on 16 vCPUs (Intel Xeon), summing to 19 min.", "Our DFT code, r²SCAN single point, 11 runs: from 83 s (57 atoms, 49 k-points, cell with vacuum) to 6.1 min (76 atoms, 45 k-points, cell with vacuum) on 16 vCPUs (Intel Xeon), summing to 31 min.", "Together these used 15 vCPU-hours.", "These runs were for 7 cuts of its faces together."]}}